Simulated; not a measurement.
{"formula": "SrNiOS", "space_group": "P4/nmm", "property": "orbital make-up of the electronic states", "method": {"name": "r²SCAN, with Löwdin's projections of the states", "program": "our DFT code", "known_error": "In our tests on 61 crystals, our DFT code and VASP agreed within 0.05 eV on a centre and 1 point on a share nine times in ten, but another choice of orbitals often changes a share by 10 to 60% of itself, and typically moves a centre by 0.1 eV, or by 0.3 for an early metal's d and 0.7 for a metal's p."}, "notes": ["Our DFT code projects the states on free atoms' orbitals, made orthogonal by Löwdin's method, and our own script averages over energy, so counts and shares are approximate.", "A shell's centre is the mean energy of the middle 80% of its filled states, over all its element's atoms, and its marks are the means around their 10% and 90% points. Its count includes its share of the bonds, so a formally empty shell has one too.", "What a shell has below the lowest energy that is counted, as in the 2s bands of N, O and F, is left out, so its count can be short.", "Energies are from the valence-band top, and states are counted down to −12 eV. A shell may have gaps between its marks, so its centre is a mean and needn't be a level. Weight in a distant band can pull a mark far out, and the centre too.", "The shares of the highest filled and the lowest empty state are means over any states that are degenerate with them. Those within 0.3 eV can differ, since a flatter band nearby can outweigh that state.", "The rest of the states lies in shells that aren't named, such as most elements' outer s, or in no orbital, as between the atoms. Most metals' empty p shells aren't projected on, so their neighbours' counts and shares take in part of that weight.", "The empty d shell of Sr is projected on for the shares, and not for the counts.", "The d shell of Sr is wide enough to take in part of the neighbours' states, so its weight in the filled states can be too high.", "The remaining notes are on the crystal's structure and ground state.", "r²SCAN can choose the wrong magnetic order, or give one to a crystal that really has none."], "caution": "The crystal's structure or ground state is in some doubt; see the notes after the results.", "values": {"filled_shells": {"Ni 3d": {"electrons_per_atom": 8.3, "centre_eV": -2.44, "lower_mark_eV": -4.8, "upper_mark_eV": -0.9}, "O 2p": {"electrons_per_atom": 5.2, "centre_eV": -3.64, "lower_mark_eV": -5.7, "upper_mark_eV": -1.0}, "S 3p": {"electrons_per_atom": 5.3, "centre_eV": -2.35, "lower_mark_eV": -3.9, "upper_mark_eV": -1.0}}, "shares_within_0.3_eV_of_the_valence_band_top_percent": {"O 2p": 48, "Ni 3d": 44, "S 3p": 4, "Sr 4d": 1, "the rest": 1}, "shares_within_0.3_eV_of_the_conduction_band_bottom_percent": {"Ni 3d": 76, "Sr 4d": 9, "S 3p": 8, "O 2p": 3, "the rest": 4}, "shares_of_the_highest_filled_state_percent": {"O 2p": 52, "Ni 3d": 43, "S 3p": 4, "Sr 4d": 1, "the rest": 1}, "shares_of_the_lowest_empty_state_percent": {"Ni 3d": 78, "Sr 4d": 12, "S 3p": 5, "the rest": 4}}, "structure": {"origin_choice": 2, "cell": {"a": 4.04, "c": 8.425}, "sites": [["Sr", "2c", 0.25, 0.25, 0.2977], ["Ni", "2c", 0.25, 0.25, 0.9361], ["O", "2a", 0.75, 0.25, 0], ["S", "2c", 0.25, 0.25, 0.6596]], "relaxed_in": "r²SCAN", "starting_structure": "a calculated one from the Open Quantum Materials Database"}, "ground_state": {"method": "r²SCAN", "program": "our DFT code", "energy_above_hull_meV_per_atom": 210, "magnetic_order": "antiferromagnetic"}, "notes_on_the_results": {"notes": ["The remaining notes are on the crystal's structure and ground state.", "Without a U, the gap in r²SCAN of a compound with moments on an open d shell can be several times too narrow."]}, "run_times": {"this_property": ["Our DFT code, r²SCAN single point with density of states, 2 runs (16 atoms, 100 k-points, 700-point k-mesh for the density of states, spin-polarised): 71 to 73 s each on 16 vCPUs (AMD EPYC).", "Of these, the runs added for the analysis of the shells (methods run: r²SCAN) used 19 vCPU-minutes.", "Of these, the runs added for the analysis of the band edges (methods run: r²SCAN) used 19 vCPU-minutes.", "A calculation may also rest on runs that weren't added for it."]}}